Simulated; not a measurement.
{"formula": "LiZnN", "space_group": "F-43m", "property": "the gap and the moments in a hybrid functional", "method": {"name": "a hybrid functional, starting from the crystal as relaxed in r²SCAN", "program": "dft", "settings": {"hybrid": "PBE0"}, "run_in": "PBE0", "as_run": ["The DFT code calculated the crystal as relaxed in r²SCAN, with no atom moved, in PBE0, which has 25% exact exchange at every range, with the rest of exchange and correlation from PBE."], "in_general": "Bands and any moments are made self-consistent in the hybrid from the ground state's magnetic order, with atoms held and without spin–orbit coupling. The less a crystal screens, the more exact exchange it needs. In our tests against 125 nonmagnetic solids' measured gaps, HSE06 was mostly nearer where PBE0 gave under 5 eV, which averaged 0.5 too wide. PBE0 was nearer above. Beyond 6.5 eV both fell short. The DFT code gives the levels and the moments, and our own scripts find the band edges among them."}, "notes": ["The DFT code calculated the crystal as relaxed in r²SCAN, with no atom moved, in PBE0, which has 25% exact exchange at every range, with the rest of exchange and correlation from PBE."], "values": {"band_gap_by_PBE0_in_eV": 2.55}, "structure": {"cell": {"a": 4.863}, "sites": [["Li", "4a", 0, 0, 0], ["Zn", "4b", 0.5, 0.5, 0.5], ["N", "4c", 0.25, 0.25, 0.25]], "relaxed_in": "r²SCAN", "starting_structure": "a measured one from the Crystallography Open Database"}, "notes_on_the_results": {"notes": ["Band gap (PBE0): 2.55 eV, direct, at Γ. r²SCAN's own gap is 1.05 eV, and direct."]}, "run_times": {"this_calculation": ["PBE0 single point (3 atoms, 8×8×8 k-mesh): 5 s on 16 vCPUs (AMD EPYC)."]}}